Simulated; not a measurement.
{"formula": "KPrO2", "space_group": "R-3m", "property": "relaxed structure and formation energy", "method": {"name": "r²SCAN", "program": "our DFT code", "known_error": "On compounds of trivalent lanthanides with 4f in the core in our tests, it missed measured volumes by 1.5% and five formation enthalpies by 0.1 eV per atom on average. Its competing phases and elements may have used any of our builds. Put on one zero, their energies agreed within 0.13 meV per atom in nine of ten, but about one magnetic run in fifty ended in another state."}, "notes": ["A learned potential took the relaxation's first steps, and DFT finished it. No distortion of lower symmetry was looked for, except any that an order of spins or orbitals brings, so the crystal may be unstable against one.", "The hull is built from a list of measured and predicted phases of these elements, in the same method. Most of those were relaxed by a learned potential and then loosely by DFT, which in a few left the potential's cell as it was.", "The formation energy is relative to bcc K, double hcp Pr and O₂ molecules.", "Pr is calculated as trivalent, with its 4f electrons held in the core, so their moment and levels are left out. Its PAW file is pslibrary's, regenerated with an added f projector that was set by agreement with VASP.", "Holding 4f in the core leaves false steps in formation energy from one lanthanide to the next. In our tests against measurement, and relative to La₂O₃, the sesquioxides in plain r²SCAN are bound too weakly by 0.4 eV for each Pr, 0.25 for Nd and 0.1 for Sm, and too strongly by up to 0.1 for Tb to Er and 0.2 for Tm. Gd's and Lu's, with 4f in the valence, are 0.15 and 0.2 too weak on that scale. The steps are smaller in alloys. The energy above the hull mostly cancels these steps. A frozen 4f shell overstates the lanthanides' contraction. In our r²SCAN tests against measured cells, insulators' volumes were typically 2% too large with Pr or Nd and 1 to 2% too small with Dy to Tm, against 0.5% too large with Y, La or Lu. Pr's filled 4f level can really lie above the anions' bands, and narrow the gap greatly. Pr₂O₃'s measured optical gap is 3.9 eV (quoted by Boust et al., arXiv:2110.00400), while in our test HSE06 gave 5.3 with Pr's 4f shell frozen.", "The gap in r²SCAN is usually too narrow, unless a real 4f level lies inside it."], "values": {"formation_energy_eV_per_atom": -2.785, "energy_above_hull_meV_per_atom": 0, "band_gap_eV": 4.06, "gap_is_direct": false, "least_direct_gap_eV": 4.08, "density_g_per_cm3": 4.84, "volume_Å3_per_atom": 18.17, "magnetic_order_without_4f_moments": "none", "dimensions_of_bonding": 3, "is_polar": false, "nearest_neighbours_Å": {"Pr–O": 2.44, "K–O": 2.85}, "neighbours": {"K": "6 O at 2.85 Å [KO₆ octahedron, angles 80 to 100°]", "Pr": "6 O at 2.44 Å [PrO₆ octahedron, angles 83 to 97°]", "O": "3 Pr at 2.44 Å and 3 K at 2.85 Å"}, "shortest_distances_of_other_pairs_Å": {"K–K": 3.66, "Pr–Pr": 3.66, "K–Pr": 3.77}, "lowest_mixture_of_other_formulas": [{"formula": "K3PrO3", "space_group": "Imma", "share_of_atoms": 0.583, "formation_energy_eV_per_atom": -2.038, "structure_is_from": "Alexandria"}, {"formula": "Pr2O3", "space_group": "Ia-3", "share_of_atoms": 0.417, "formation_energy_eV_per_atom": -3.548, "structure_is_from": "the Materials Project"}], "energy_above_that_mixture_meV_per_atom": -118}, "measured": ["Measured at an unlisted temperature: a = 3.640 Å and c = 18.650 Å (Clos et al., Materials Research Bulletin 5, 179, 1970; COD 1527249). The relaxed volume is 1.9% larger. In the measured cell, the relaxed fractional coordinates put every atom within 0.03 Å of its measured place.", "Measured: volume 17.83 Å³/atom (diffraction)."], "structure": {"cell": {"a": 3.663, "c": 18.761}, "sites": [["K", "3a", 0, 0, 0], ["Pr", "3b", 0, 0, 0.5], ["O", "6c", 0, 0, 0.2316]], "relaxed_in": "r²SCAN", "before_relaxation": {"source": "a measured one from the Crystallography Open Database", "space_group": "R-3m", "cell": {"a": 3.64, "c": 18.65}, "sites": [["K", "3a", 0, 0, 0], ["Pr", "3b", 0, 0, 0.5], ["O", "6c", 0, 0, 0.23]]}}, "notes_on_the_results": {"notes": ["Through its 6 O, Pr shares edges with 6 Pr. That count leaves out K.", "Learned potentials relaxed some other structures of this formula and put them higher, and DFT didn't calculate them, so one may still be lower. The nearest are in space groups P6_3/mmc and I4_1/amd, and are estimated to lie about 10 and 100 meV per atom higher.", "The relaxed crystal is itself among the listed phases, one from the Materials Project, and the Materials Project or the COD lists a sample in its space group.", "No moments survive from a start with parallel spins.", "The band gap is indirect, from Γ to the zone-boundary point k = (0, 0.5, 1). The least direct gap lies at the zone-boundary point k = (0, 0.5, 1). Here k is in the reciprocal axes of the conventional cell."]}, "run_times": {"relaxation_and_ground_state": ["Our DFT code, r²SCAN single point, 2 runs (4 atoms): 5 s (500 k-points) and 6 s (196 k-points, spin-polarised) on 4 vCPUs (AMD EPYC).", "Our DFT code, r²SCAN relaxation (4 atoms, 196 k-points, 6 steps): 8 s on 4 vCPUs (AMD EPYC).", "Our DFT code, r²SCAN single point with band energies, 2 runs (4 atoms, 196 k-points): 5 s (bands at 98 k-points) and 5 s (bands at 8 k-points) on 4 vCPUs (AMD EPYC).", "Together these used 1.9 vCPU-minutes."]}}